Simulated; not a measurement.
{"step": "CH3CH2OH* → CH3CHOH* + H*", "covered_by": "CH2CHCHCH2*, 2 in the cell, or 2.0 a nm²", "face": "Ru(0001)", "about": "Part of a network of reactions for the thermal atomic layer deposition of Ru on itself. The slab was cut from the crystal at rev-vdW-DF2's lattice (a = 2.711, c = 4.276 Å), and is 6.4 Å thick, with its lowest 50% of atoms held. In rev-vdW-DF2's tests of this slab with Cl, CO and an adatom, a finer k-mesh than the energies' moved an energy of adsorption by up to 0.01 eV (0.5%), a wider cell (where the site was the same) by 0.01 eV (0.6%), and more held layers by 0.07 eV (3.3%), where the percentages are of those energies' mean size.", "method": "Plane-wave PAW DFT in our DFT code. rev-vdW-DF2 made the structures and vibrations, from starts that learned potentials proposed, and r²SCAN+rVV10, optB88-vdW and RPBE are single points on those structures. optB88-vdW is close kin to rev-vdW-DF2, so their agreement shows little. RPBE has no dispersion, so it binds large fragments too weakly, to the slab and to each other. A star marks what is adsorbed. Energies are electronic, with no zero-point energy unless they say so. PET-MAD ran with D3 dispersion. The slab is Ru64, with its lowest 32 atoms held, in a cell of 1.02 nm² by 25 Å, with a dipole correction. Its k-mesh is 2×2 shifted for structures and 3×3 shifted for energies, which are extrapolated from a Gaussian smearing of 0.2 eV. Each energy had a search for lower electronic states. rev-vdW-DF2's also tested for a magnet, and the other methods have spin only where it found one. In a bond or a structure the slab's atoms are marked (s) and the layer's (l), and z is from the slab's highest atom under the layer alone. Atoms count as bonded within 1.22 times the sum of their covalent radii plus 0.1 Å, and hollows of different stacking aren't told apart. Wavenumbers are with the slab held still, so by the reduced mass the stretch of a bond to one of its atoms is too low, by up to about half where that atom is much the lighter. The layer is held still too, so the stretch of a heavy atom's bond to one of its light atoms can be several times too low. The layer's copies are spectators, and whatever the equation names is added to them. Every structure has that same count, which stay whole on the slab but are arranged anew, and its energy is taken against the layer alone, as its own search arranged it, which needn't be the lowest way. What is added can squeeze the spectators into the rest of a small cell, which can cost more than on a wide face at this coverage. Only a metal atom that is added, bare or in a complex, may bond to spectators, and not if one of its ligands is their like. Any other bond to one counts as another species, and so as another step. Whether such a layer would form, or last at a process's temperature, isn't tested here. Each reactant and product is at its lowest found, in a cell of its own with the whole layer.", "the_layer_alone_in_rev-vdW-DF2": {"copies_by_their_bonds": {"C to 1 Ru (×2); C to 2 Ru; C to 3 Ru": 2}}, "search": "The learned potential PET-MAD began 18 scans and 40 guesses with the bonds half made, tried tops in 112 further arrangements of the spectators, and refined the lowest. DFT tried 3 of its lowest paths, and a lower one may exist. Moves between sites, of the spectators too, are taken to be faster than the step.", "known_errors": ["Against 15 barriers of small molecules on Ru, Rh, Ir and NiAl, derived from measurements (three are those of functionals that match molecular beams, one of them RPBE), the mean absolute error was 0.41 eV (46% of the mean size) in rev-vdW-DF2, 0.50 (55%) in r²SCAN+rVV10, 0.35 (39%) in optB88-vdW and 0.16 (18%) in RPBE. On average rev-vdW-DF2 put the 7 from the gas 0.56 eV (77%) too low, the 5 splittings on the surface 0.29 eV (31%) too low and the 3 recombinations 0.28 eV (22%) too high. In rev-vdW-DF2, 29 differences between them of over 0.2 eV (0.87 on average) were 58% off, and 86% had the right sign. So rev-vdW-DF2 missed our pass mark (0.2 eV and 25%, with differences under 50% off and 85% right in sign). RPBE met it. Trends between faces are barely tested. No measured case had a halogen, a precursor or a large ligand, or was on Mo or a silicide.", "That check is of clean faces. Among spectators only two values were checked, water's binding among O on Ru and CO's barrier to burning among O on Rh (with 0.44 of a layer, against the measured 0.5), and the mean absolute error was 0.18 eV (20% of the mean size) in rev-vdW-DF2, 0.33 (37%) in r²SCAN+rVV10, 0.18 (21%) in optB88-vdW and 0.27 (30%) in RPBE. These are too few for a pass.", "A lower arrangement may exist. A fragment that is no step's reactant has seldom had such a start.", "Of 161 random states and tops on covered faces, a search twice as long from another seed found one lower by over 0.1 eV for 29 (18%), by 1.12 eV at most, and only a higher one for 25. It found one for 1 of the 2 that had none.", "In 14 random cases with no spin in the narrower cells, VASP's r²SCAN+rVV10 gave the saddles' heights over their two ends within 0.008 eV of this program's on average (1.0% of their mean size), and 0.04 eV at worst."], "outcome": "The top is a saddle that was converged on DFT's forces, with a negative curvature along its mode. DFT relaxations from its two sides gave the structures before and after it. Those could stop at 0.05 eV/Å, so either may be a shelf and no true minimum.", "top_above_the_reactants_eV": {"covered": {"rev-vdW-DF2": 0.74, "r²SCAN+rVV10": 0.7, "optB88-vdW": 0.84, "RPBE": 0.96, "range": "0.26 eV, 32% of their mean size (0.14 eV without RPBE)"}, "clean": {"rev-vdW-DF2": 0.63, "r²SCAN+rVV10": 0.63, "optB88-vdW": 0.75, "RPBE": 0.83}}, "top_above_the_free_molecule_eV": {"covered": {"rev-vdW-DF2": 0.1, "r²SCAN+rVV10": -0.04, "optB88-vdW": 0.11, "RPBE": 1.18, "range": "1.22 eV, 341% of their mean size (0.15 eV without RPBE)", "signs": "differ"}, "clean": {"rev-vdW-DF2": -0.2, "r²SCAN+rVV10": -0.39, "optB88-vdW": -0.12, "RPBE": 0.8}}, "top_above_the_products_eV": {"covered": {"rev-vdW-DF2": 0.94, "r²SCAN+rVV10": 1.0, "optB88-vdW": 0.94, "RPBE": 0.77, "range": "0.23 eV, 25% of their mean size (0.06 eV without RPBE)"}, "clean": {"rev-vdW-DF2": 0.86, "r²SCAN+rVV10": 0.94, "optB88-vdW": 0.82, "RPBE": 0.73}}, "reaction_energy_eV": {"covered": {"rev-vdW-DF2": -0.2, "r²SCAN+rVV10": -0.3, "optB88-vdW": -0.1, "RPBE": 0.19, "range": "0.49 eV, 248% of their mean size (0.20 eV without RPBE)", "signs": "differ, but only by RPBE's"}, "clean": {"rev-vdW-DF2": -0.22, "r²SCAN+rVV10": -0.31, "optB88-vdW": -0.07, "RPBE": 0.09}}, "rise_of_the_top_from_the_clean_face_eV": {"rev-vdW-DF2": 0.31, "r²SCAN+rVV10": 0.35, "optB88-vdW": 0.23, "RPBE": 0.38, "range": "0.15 eV, 47% of their mean size (0.12 eV without RPBE)", "signs": "agree"}, "rates": {"about": "By transition-state theory, at kT/h over the highest in free energy of the top and the two sides, with no tunnelling, diffusion or count of equivalent paths. Where two fragments meet, a constant is per site, and is to be multiplied by both coverages. The adsorbate's atoms vibrate harmonically on a rigid slab, with imaginary modes and those under 50 cm⁻¹ raised to that, which understates the entropy of what is loosely bound. They leave out the layer's own vibrations and the entropy of its arrangements.", "°C": [200, 300, 400], "forward": {"rev-vdW-DF2_zero_point_change_to_the_top_eV": -0.16, "rev-vdW-DF2_prefactor_over_the_top_at_300_°C_per_s": "1.2e+12", "log10_rate_constant_per_s": {"rev-vdW-DF2": [5.8, 7.0, 7.8], "r²SCAN+rVV10": [6.3, 7.3, 8.1], "optB88-vdW": [4.7, 6.0, 7.0], "RPBE": [3.5, 5.0, 6.1], "range": [2.8, 2.3, 2.0], "range_without_RPBE": [1.6, 1.3, 1.1]}}, "backward": {"rev-vdW-DF2_zero_point_change_to_the_top_eV": -0.02, "rev-vdW-DF2_prefactor_over_the_top_at_300_°C_per_s": "2.2e+13", "log10_rate_constant_per_s": {"rev-vdW-DF2": [3.5, 5.3, 6.6], "r²SCAN+rVV10": [2.9, 4.8, 6.1], "optB88-vdW": [3.5, 5.3, 6.5], "RPBE": [5.4, 6.8, 7.8], "range": [2.5, 2.0, 1.7], "range_without_RPBE": [0.6, 0.5, 0.5]}}, "from_the_gas": {"about": "Of an ideal gas that is trapped at every collision, and then either leaves or takes this step, on 15 sites a nm². It assumes a free way to where the path begins, which may be a ready hole in the layer, so the real chance may be orders of magnitude lower.", "collisions_per_site_and_s_at_10_Pa": [12000.0, 11000.0, 10000.0], "log10_chance_per_collision_if_the_way_in_is_free": {"rev-vdW-DF2": [-4.3, -4.2, -4.1], "r²SCAN+rVV10": [-2.7, -2.9, -3.0], "optB88-vdW": [-4.3, -4.2, -4.1], "RPBE": [-15.8, -13.7, -12.1], "range": [13.1, 10.8, 9.1], "range_without_RPBE": [1.6, 1.3, 1.1]}}}, "in_rev-vdW-DF2": {"apart": {"CH3CH2OH*": "no bond to the slab", "CH3CHOH*": "C to 1 Ru; O to 1 Ru", "H*": "H to 3 Ru"}, "along_the_path": {"before": {"eV_against_the_top_on_the_structures_mesh": -0.66, "parting_C5–H6_Å": 1.11, "bonded": "no bond to the slab"}, "top": {"eV_against_the_top_on_the_structures_mesh": 0.0, "parting_C5–H6_Å": 1.5, "bonded": "C to 1 Ru; H to 1 Ru; O to 1 Ru"}, "after": {"eV_against_the_top_on_the_structures_mesh": -0.64, "parting_C5–H6_Å": 2.42, "bonded": "C to 1 Ru; H to 3 Ru; O to 1 Ru"}}, "at_the_top": {"bonds_to_the_slab_Å": {"C5–Ru(s)": [2.33], "H6–Ru(s)": [1.69], "O8–Ru(s)": [2.38]}, "own_bonds_Å": {"C1–H2": 1.1, "C1–H3": 1.1, "C1–H4": 1.1, "C1–C5": 1.52, "C5–H7": 1.1, "C5–O8": 1.45, "O8–H9": 0.99}, "bader_charge_e": -0.19, "bader_charges_e": {"C1": 0.03, "H2": 0.01, "H3": -0.0, "H4": 0.01, "C5": 0.29, "H6": -0.05, "H7": 0.04, "O8": -1.05, "H9": 0.53}, "work_function_eV": {"the_layer_alone": 3.98, "with_it": 3.65}, "wavenumbers_cm-1": "918i 87 96 123 201 235 251 370 454 489 569 796 904 1002 1037 1066 1226 1319 1343 1423 1433 1795 2926 2965 2992 3006 3316", "to_the_nearest_spectators_Å": ["H7–H(l) 2.24", "H9–H(l) 2.56"], "structure_Å": "C1 0.00 0.00 3.45; H2 0.41 -1.02 3.44; H3 0.85 0.70 3.44; H4 -0.56 0.15 4.39; C5 -0.91 0.19 2.25; H6 0.26 0.32 1.32; H7 -1.74 -0.53 2.28; O8 -1.52 1.51 2.25; H9 -0.79 2.18 2.22; Ru(s) -0.58 -0.34 0.01; Ru(s) -1.91 1.97 -0.05; H(l) -3.89 0.10 2.17; H(l) -0.61 4.71 1.94"}}, "notes": ["CH3CH2OH* is bound differently on the clean face (O to 1 Ru), so the two faces' values are of unlike states.", "In RPBE the reactant lies above the free molecule at this structure, so barriers and rates from that state mean little there."], "doubts": ["The barrier to getting through the layer from the gas has no estimate here, and may be what limits this step."], "run_times": ["a search for a fragment's layers with the learned potential PET-MAD (124 atoms): 1,649 s on 16 vCPUs (AMD EPYC).", "anneals by molecular dynamics, and relaxations with a learned potential, and not DFT (84 atoms): 85 s on one shared H100.", "relaxations with a learned potential, and not DFT (84 atoms): 1 s on one shared H100.", "rev-vdW-DF2 relaxation of a slab in our DFT code, 4 runs (84 atoms): 66 to 121 s each on 16 vCPUs (AMD EPYC).", "rev-vdW-DF2 single point on a slab in our DFT code, with a search for lower electronic states, 3 runs (84 to 93 atoms): 29 to 834 s each on 16 vCPUs (AMD EPYC, Intel Xeon).", "a search for a fragment's poses with the learned potential PET-MAD (73 atoms): 153 s on 16 vCPUs (AMD EPYC).", "a search for a step's saddles with the learned potential PET-MAD, 2 runs (73 to 93 atoms): 851 to 1,474 s each on 16 vCPUs (AMD EPYC, Intel Xeon).", "a search for a fragment's poses among spectators with the learned potential PET-MAD (93 atoms): 561 s on 16 vCPUs (Intel Xeon).", "rev-vdW-DF2 search for a saddle and its ends in our DFT code, with the learned potential PET-MAD choosing the steps (93 atoms): 960 s on 16 vCPUs (AMD EPYC).", "r²SCAN+rVV10 single point on a slab in our DFT code, with a search for lower electronic states, 2 runs (84 to 93 atoms): 136 to 301 s each on 16 vCPUs (AMD EPYC, Intel Xeon).", "optB88-vdW single point on a slab in our DFT code, with a search for lower electronic states, 2 runs (84 to 93 atoms): 49 to 73 s each on 16 vCPUs (AMD EPYC).", "RPBE single point on a slab in our DFT code, with a search for lower electronic states, 2 runs (84 to 93 atoms): 37 to 51 s each on 16 vCPUs (AMD EPYC).", "rev-vdW-DF2 force constants of an adsorbate by finite differences in our DFT code, 2 runs (93 atoms): 506 to 591 s each on 16 vCPUs (Intel Xeon)."]}